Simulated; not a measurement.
{"formula": "Y4Ta2Al3C3", "space_group": "C2/c", "property": "electric field gradients and quadrupole couplings", "method": {"name": "r²SCAN", "program": "dft", "known_error": "In our tests on 74 crystals, 83 quadrupole couplings of various elements lay typically 10% from the measured ones, and within 25% four times in five, though small ones can be far off."}, "notes": ["The gradients are for atoms at rest. Vzz is the tensor's principal value of largest size. A coupling is the size of eQVzz/h, for the isotope's tabulated quadrupole moment Q (Stone, IAEA, INDC(NDS)-0833, 2021). A site's number counts its element's sites in the structure's order.", "Spin–orbit coupling is left out, which can move the gradients at and beside Ta. In our tests it moved some heavy elements' by next to nothing, and Bi's in Bi₂Se₃ by over half."], "caution": "Some of these results are doubtful; see the notes after them.", "structure": {"cell": {"a": 10.349, "b": 6.007, "c": 14.76, "beta": 104.24}, "sites": [["Y", "8f", 0.1181, 0.0734, 0.1009], ["Y", "8f", 0.2096, 0.0901, 0.3992], ["Ta", "8f", 0.064, 0.4108, 0.9269], ["Al", "4e", 0, 0.8346, 0.25], ["Al", "8f", 0.1254, 0.4589, 0.2478], ["C", "4c", 0.25, 0.25, 0], ["C", "8f", 0.0731, 0.2805, 0.4999]], "relaxed_in": "r²SCAN", "starting_structure": "a calculated one from the Open Quantum Materials Database"}, "values": {"sites": {"Y1": {"Vzz_1e21_V_per_m2": 3.14, "asymmetry": 0.76}, "Y2": {"Vzz_1e21_V_per_m2": 2.74, "asymmetry": 0.82}, "Ta": {"Vzz_1e21_V_per_m2": 11.9, "asymmetry": 0.06, "isotope": "181Ta", "quadrupole_coupling_size_MHz": 914, "highest_NQR_line_MHz": 196}, "Al1": {"Vzz_1e21_V_per_m2": 3.97, "asymmetry": 0.99, "isotope": "27Al", "quadrupole_coupling_size_MHz": 14.1, "highest_NQR_line_MHz": 3.73}, "Al2": {"Vzz_1e21_V_per_m2": 3.93, "asymmetry": 0.94, "Vzz_axis": "at 61° to its shortest bond (to Al)", "isotope": "27Al", "quadrupole_coupling_size_MHz": 13.9, "highest_NQR_line_MHz": 3.72}, "C1": {"Vzz_1e21_V_per_m2": -1.24, "asymmetry": 0.2}, "C2": {"Vzz_1e21_V_per_m2": 1.04, "asymmetry": 0.09}}}, "ground_state": {"method": "r²SCAN", "program": "dft", "energy_above_hull_meV_per_atom": 70, "magnetic_order": "none"}, "notes_on_the_results": {"notes": ["By Löwdin's projections, Al1's p orbital along the axis of Vzz holds 0.63 electrons, and the two across it 0.89 each on average; Al2's p orbital along the axis of Vzz holds 0.63 electrons, and the two across it 0.89 each on average. These counts move charge from anions to cations, so they compare only between sites with like neighbours, and to about 0.03 electron. In our tests such counts followed large changes of a gradient, but not always those of about 10%.", "At Y1, Y2, Ta, C1 and C2, a coarser mesh of k-points may change the gradient by up to a quarter, or by 0.04 × 10²¹ V/m² where it is small.", "Where the asymmetry is near 1, Vzz's sign and axis say little."]}, "run_times": {"this_property": ["r²SCAN single point with electric field gradients, 2 runs (24 atoms): 32 s (243 k-points) and 52 s (432 k-points) on 16 vCPUs (Intel Xeon).", "r²SCAN single point (24 atoms, 243 k-points): 50 s on 16 vCPUs (Intel Xeon).", "Together these used 36 vCPU-minutes."]}}